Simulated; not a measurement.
{"formula": "C32H22F10N2O6", "space_group": "P-1", "property": "relaxed structure and formation energy", "method": {"name": "r²SCAN+rVV10", "program": "dft", "known_error": "On molecular and organic crystals with hydrogen in our tests, none with a Hubbard U, it put 14 formation energies 0.1 eV per atom below their measured enthalpies, and made volumes 5% too small, on average. Its competing phases and elements may have used any of our builds. Put on one zero, their energies agreed within 0.13 meV per atom in nine of ten, but about one magnetic run in fifty ended in another state."}, "notes": ["The hull is built from a list of measured and predicted phases of these elements, in the same method. Most of those were relaxed by a learned potential and then loosely by DFT, which in a few left the potential's cell as it was.", "The formation energy leaves out zero-point energy, which matters with so much hydrogen, and in our tests those of compounds rich in N–H bonds lay 0.06 to 0.19 eV per atom below their measured enthalpies.", "The cohesive energy is relative to free atoms, and not to free molecules.", "An organic compound can lie far above the hull and still keep, since its bonds change only over high barriers.", "The groups are judged by their atoms' distances, and leave out bonds to metals.", "A label such as C1 counts that element's sites, in the structure's order.", "The formation energy is relative to graphite, H₂ molecules, O₂ molecules, N₂ molecules and F₂ molecules.", "Our list of phases has no other structure of this formula, so none was compared.", "In a crystal of molecules, the gap in r²SCAN+rVV10 was typically 35 to 45% narrower than by G₀W₀ in our tests."], "values": {"formation_energy_eV_per_atom": -0.478, "energy_above_hull_meV_per_atom": 299, "cohesive_energy_eV_per_atom": 5.11, "band_gap_eV": 2.8, "gap_is_direct": false, "least_direct_gap_eV": 2.83, "density_g_per_cm3": 1.69, "volume_Å3_per_atom": 9.83, "magnetic_order": "none", "covalent_groups_of_non_metals_per_formula_unit": {"C18H20N2O2": 1, "C7HF5O2": 2}, "dimensions_of_bonding": 0, "is_polar": false, "nearest_neighbours_Å": {"H–O": 0.99, "H–N": 1.03, "C–H": 1.08, "C–O": 1.22, "C–F": 1.32, "C–C": 1.38}, "neighbours": {"C1": "1 O at 1.23 Å, 1 N at 1.34 Å (O–C–N 126°) and 1 C at 1.53 Å", "C2": "2 C at 1.40 Å and 1 N at 1.41 Å", "C3, C4 and C9": "1 H at 1.08 to 1.09 Å and 2 C at 1.39 to 1.40 Å (C–C–C 120 to 121°)", "C5, C8 and C11": "3 C at 1.39 to 1.50 Å", "C6 and C12": "3 H at 1.09 Å and 1 C at 1.50 Å", "C7": "2 O at 1.22 and 1.32 Å (124° apart) and 1 C at 1.48 Å", "C10, C13, C14, C15 and C16": "1 F at 1.32 to 1.33 Å and 2 C at 1.38 to 1.40 Å", "H1": "1 N at 1.03 Å, facing 1 O at 2.00 Å (N–H···O 159°)", "H2, H3, H4, H5, H7, H8, H9, H10 and H11": "1 C at 1.08 to 1.09 Å", "H6": "1 O at 0.99 Å, facing 1 O at 1.67 Å (O–H···O 164°)", "O1 and O2": "1 C at 1.22 to 1.23 Å", "O3": "1 H at 0.99 Å and 1 C at 1.32 Å", "N": "1 H at 1.03 Å and 2 C at 1.34 and 1.41 Å (C–N–C 127°)", "F1, F2, F3, F4 and F5": "1 C at 1.32 to 1.33 Å"}, "lowest_mixture_of_other_formulas": [{"formula": "C", "share_of_atoms": 0.424}, {"formula": "NH4(HF)3F", "space_group": "R3c", "share_of_atoms": 0.25, "formation_energy_eV_per_atom": -1.365, "structure_is_from": "the Materials Project"}, {"formula": "(H3O)F", "space_group": "Pnma", "share_of_atoms": 0.208, "formation_energy_eV_per_atom": -1.363, "structure_is_from": "the Materials Project"}, {"formula": "CO2", "space_group": "Pa-3", "share_of_atoms": 0.062, "formation_energy_eV_per_atom": -1.384, "structure_is_from": "the Materials Project"}, {"formula": "NH4HF2", "space_group": "Pmna", "share_of_atoms": 0.056, "formation_energy_eV_per_atom": -1.183, "structure_is_from": "the Materials Project"}], "energy_above_that_mixture_meV_per_atom": 299}, "structure": {"cell": {"a": 6.754, "b": 8.223, "c": 13.273, "alpha": 91.39, "beta": 106.18, "gamma": 90.93}, "sites": [["C", "2i", 0.0173, 0.0225, 0.058], ["C", "2i", 0.1556, 0.247, 0.1858], ["C", "2i", 0.1639, 0.1621, 0.2767], ["C", "2i", 0.2057, 0.4133, 0.1925], ["C", "2i", 0.2201, 0.2439, 0.374], ["C", "2i", 0.2364, 0.1508, 0.4716], ["C", "2i", 0.2378, 0.4296, 0.8673], ["C", "2i", 0.2594, 0.4963, 0.2893], ["C", "2i", 0.2653, 0.4104, 0.3795], ["C", "2i", 0.2574, 0.5908, 0.71], ["C", "2i", 0.2859, 0.5798, 0.8182], ["C", "2i", 0.3129, 0.6747, 0.296], ["C", "2i", 0.2942, 0.7344, 0.6652], ["C", "2i", 0.3547, 0.7216, 0.8796], ["C", "2i", 0.3646, 0.8714, 0.7282], ["C", "2i", 0.3961, 0.8647, 0.8357], ["H", "2i", 0.1226, 0.2407, 0.0254], ["H", "2i", 0.1276, 0.0334, 0.272], ["H", "2i", 0.1474, 0.0365, 0.4544], ["H", "2i", 0.184, 0.2215, 0.5295], ["H", "2i", 0.1988, 0.4778, 0.1215], ["H", "2i", 0.1786, 0.207, 0.8428], ["H", "2i", 0.2481, 0.7323, 0.2212], ["H", "2i", 0.2567, 0.7367, 0.356], ["H", "2i", 0.3041, 0.4747, 0.4552], ["H", "2i", 0.3969, 0.1208, 0.5085], ["H", "2i", 0.48, 0.6947, 0.317], ["O", "2i", 0.0287, 0.0744, 0.8822], ["O", "2i", 0.207, 0.4294, 0.9535], ["O", "2i", 0.2301, 0.2968, 0.808], ["N", "2i", 0.1005, 0.1719, 0.085], ["F", "2i", 0.1888, 0.4654, 0.6436], ["F", "2i", 0.2607, 0.7415, 0.5616], ["F", "2i", 0.3851, 0.7245, 0.9829], ["F", "2i", 0.4016, 0.0092, 0.6864], ["F", "2i", 0.4688, 0.9965, 0.8954]], "relaxed_in": "r²SCAN+rVV10", "before_relaxation": {"source": "a measured one from the Crystallography Open Database", "space_group": "P-1", "cell": {"a": 6.962, "b": 8.311, "c": 13.382, "alpha": 91.56, "beta": 104.42, "gamma": 92.12}, "sites": [["C", "2i", 0.013, 0.0234, 0.0574], ["C", "2i", 0.147, 0.2464, 0.1846], ["C", "2i", 0.1528, 0.1621, 0.2733], ["C", "2i", 0.1973, 0.4109, 0.1911], ["C", "2i", 0.2079, 0.2431, 0.3697], ["C", "2i", 0.2193, 0.151, 0.4661], ["C", "2i", 0.2417, 0.43, 0.8675], ["C", "2i", 0.2503, 0.4928, 0.2864], ["C", "2i", 0.254, 0.4072, 0.3751], ["C", "2i", 0.266, 0.5882, 0.7111], ["C", "2i", 0.291, 0.5784, 0.8173], ["C", "2i", 0.3017, 0.6707, 0.2933], ["C", "2i", 0.3045, 0.7282, 0.6662], ["C", "2i", 0.3592, 0.7195, 0.8765], ["C", "2i", 0.3734, 0.8649, 0.7272], ["C", "2i", 0.402, 0.8593, 0.8325], ["H", "2i", 0.1202, 0.2249, 0.0337], ["H", "2i", 0.1206, 0.0477, 0.2716], ["H", "2i", 0.146, 0.0499, 0.4471], ["H", "2i", 0.1678, 0.2114, 0.515], ["H", "2i", 0.1927, 0.4672, 0.134], ["H", "2i", 0.1938, 0.2155, 0.8387], ["H", "2i", 0.2474, 0.7182, 0.2283], ["H", "2i", 0.2503, 0.7196, 0.3465], ["H", "2i", 0.2917, 0.4653, 0.4405], ["H", "2i", 0.3555, 0.1276, 0.4948], ["H", "2i", 0.4435, 0.6871, 0.313], ["O", "2i", 0.0406, 0.071, 0.8848], ["O", "2i", 0.2039, 0.4312, 0.9509], ["O", "2i", 0.2432, 0.2976, 0.8111], ["N", "2i", 0.096, 0.1698, 0.0838], ["F", "2i", 0.1978, 0.4609, 0.6465], ["F", "2i", 0.2747, 0.7334, 0.5635], ["F", "2i", 0.3889, 0.7231, 0.9792], ["F", "2i", 0.4127, 0.001, 0.6844], ["F", "2i", 0.4741, 0.9918, 0.8917]]}}, "measured": ["Measured at 130 K: a = 6.962 Å, b = 8.311 Å, c = 13.382 Å, α = 91.56°, β = 104.42° and γ = 92.12° (Piotrkowska et al., CrystEngComm, 2007; COD 7203077). The relaxed volume is 5.5% smaller. In the measured cell, the relaxed fractional coordinates put every atom but H within 0.13 Å of its measured place, and every H within 0.31 Å. A measured place of H is often rough, above all where it was found with X-rays, which hardly see H and put it too near the atom that it is bonded to."], "notes_on_the_results": {"notes": ["DFT reaches this structure both by itself and after a learned potential has taken the relaxation's first steps. No distortion of lower symmetry was looked for, except any that an order of spins or orbitals brings, so the crystal may be unstable against one.", "Its volume ends 6% smaller than in the measured structure from which it began. The calculation leaves out thermal and zero-point expansion.", "The strongest bonds, judged by their lengths, form separate C₁₈H₂₀O₂N₂ and C₇HO₂F₅ groups, and the shortest contact between those is H–O at 1.67 Å. Between atoms other than H it is O–O at 2.63 Å.", "No moments survive from a start with parallel spins.", "The band gap is indirect, from the zone-boundary point k = (0, 0, 0.5) to the zone-boundary point k = (0, 0.5, 0). The least direct gap lies at a point near k = (0.02, 0.24, 0.25). Here k is in the reciprocal axes of the conventional cell."]}, "run_times": {"relaxation_and_ground_state": ["The learned potential PET-MAD, first guess at the structure, which DFT may not use (72 atoms): 68 s on 4 vCPUs (Intel Xeon).", "r²SCAN+rVV10 single point, 2 runs (72 atoms, 18 k-points, spin-polarised): 32 to 33 s each on 16 vCPUs (Intel Xeon).", "r²SCAN+rVV10 relaxation, 6 runs (72 atoms): from 29 s (72 k-points, 2 steps) to 2.6 min (18 k-points, 16 steps) on 16 vCPUs, summing to 7.3 min.", "r²SCAN+rVV10 single point with band energies, 3 runs (72 atoms, 18 k-points): from 25 s (bands at 30 k-points) to 58 s (bands at 95 k-points) on 16 vCPUs (Intel Xeon), summing to 1.9 min.", "Together these used 2.8 vCPU-hours."]}}